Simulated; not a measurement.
{"formula": "Mg2ZnWN4", "space_group": "I-42m", "property": "second-order optical susceptibility", "method": {"name": "r²SCAN perturbation theory to third order, for the electrons at low frequency with the ions held", "program": "The DFT code, with our own scripts for the figures over directions", "known_error": "In our tests on 17 crystals with gaps over 1.5 eV in r²SCAN, a main entry was typically 15% from the one measured with infrared light and at worst 3 times it, in NaNO₂, and small entries were far rougher."}, "notes": ["The response has local fields but no excitons, and keeps r²SCAN's own gap, which is about 2.4 eV on its k-mesh, though a mesh can miss the band edges.", "d is half of χ⁽²⁾, in Voigt's notation with x, y and z along a, b and c. Symmetry, and Kleinman's at low frequency, gives the entries that aren't listed, and all change sign in the inverted crystal.", "A powder's d is Kurtz and Perry's root mean square over orientations, which ignores phase matching. The largest d is a size, without its sign.", "A direction in square brackets is a lattice vector's.", "The values leave out spin–orbit coupling.", "The remaining notes are on the crystal's structure and ground state.", "The gap in r²SCAN is typically 20 to 30% too narrow, by our tests."], "values": {"powder_d_pm_per_V": 6.51, "largest_d_with_pump_and_harmonic_polarised_alike_pm_per_V": 8.9, "light_polarised_for_that_d": "along [221]", "d_pm_per_V": {"d14": -7.7}, "refractive_indices_for_light_polarised": {"across c": 2.346, "along c": 2.15}, "miller_ratio_pm_per_V": 0.087}, "structure": {"cell": {"a": 4.647, "c": 9.357}, "sites": [["Mg", "4d", 0, 0.5, 0.25], ["Zn", "2a", 0, 0, 0], ["W", "2b", 0, 0, 0.5], ["N", "8i", 0.2319, 0.2319, 0.3842]], "relaxed_in": "r²SCAN", "starting_structure": "a calculated one from the Alexandria database"}, "ground_state": {"method": "r²SCAN", "program": "dft", "energy_above_hull_meV_per_atom": 32, "magnetic_order": "none"}, "notes_on_the_results": {"notes": ["Miller's ratio is the powder's d over the cube of the mean linear susceptibility. The run bounds its own numerical error at 0.03 pm/V in an entry of d."]}, "run_times": {"this_property": ["r²SCAN DFPT Raman tensors and χ⁽²⁾ with their ground state (8 atoms, 5×5×5 k-mesh, further k-points of its own for the field's response): 15 s on 16 vCPUs (AMD EPYC)."]}}